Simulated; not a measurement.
{"formula": "CsCrP2Se2S5", "space_group": "C2", "property": "relaxed structure and formation energy", "method": {"name": "r²SCAN+rVV10", "program": "dft"}, "notes": ["A learned potential took the relaxation's first steps, and DFT finished it. No distortion of lower symmetry was looked for, except any that an order of spins or orbitals brings, so the crystal may be unstable against one.", "The hull is built from a list of measured and predicted phases of these elements, in the same method. Most of those were relaxed by a learned potential and then loosely by DFT, which in a few left the potential's cell as it was.", "In our tests the cohesive energies of 22 transition metals missed by 0.4 eV per atom on average, and a compound carries its elements' errors in proportion.", "A label such as S1 counts that element's sites, in the structure's order.", "The formation energy is relative to bcc Cs, antiferromagnetic bcc Cr, black P (measured enthalpies usually start from red P or else from white P, which lies higher), trigonal Se and orthorhombic S₈.", "Our list of phases has no other structure of this formula, so none was compared.", "Its gap is called direct or indirect in the zone of the magnetic cell, which is twice as large as the crystal's primitive cell and folds its bands.", "Without a U, the gap in r²SCAN+rVV10 of a compound with moments on an open d shell can be several times too narrow.", "r²SCAN+rVV10 can choose the wrong magnetic order, or give one to a crystal that really has none."], "structure": {"cell": {"a": 8.721, "b": 9.643, "c": 6.766, "beta": 99.13}, "sites": [["Cs", "2a", 0, 0, 0], ["Cr", "2b", 0, 0.5603, 0.5], ["P", "4c", 0.1986, 0.2155, 0.5751], ["Se", "4c", 0.1858, 0.7387, 0.6861], ["S", "2b", 0, 0.0833, 0.5], ["S", "4c", 0.1418, 0.3863, 0.7194], ["S", "4c", 0.1567, 0.5914, 0.2385]], "relaxed_in": "r²SCAN+rVV10", "before_relaxation": {"source": "a calculated one from the Open Quantum Materials Database", "space_group": "C2", "cell": {"a": 8.809, "b": 9.798, "c": 7.1, "beta": 98.27}, "sites": [["Cs", "2a", 0, 0, 0], ["Cr", "2b", 0, 0.5697, 0.5], ["P", "4c", 0.1978, 0.227, 0.5685], ["Se", "4c", 0.1801, 0.7435, 0.6807], ["S", "2b", 0, 0.0975, 0.5], ["S", "4c", 0.1442, 0.3987, 0.7033], ["S", "4c", 0.1608, 0.6022, 0.2553]]}}, "values": {"formation_energy_eV_per_atom": -0.69, "energy_above_hull_meV_per_atom": 0, "cohesive_energy_eV_per_atom": 3.64, "band_gap_eV": 2.04, "gap_is_direct": true, "least_direct_gap_eV": 2.04, "density_g_per_cm3": 3.34, "volume_Å3_per_atom": 25.54, "magnetic_order": "antiferromagnetic", "kind_of_order_is_decided_in_this_method": true, "net_moment_μB_per_formula_unit": 0.0, "dimensions_of_bonding": 3, "is_polar": true, "nearest_neighbours_Å": {"P–S": 2.02, "P–Se": 2.18, "Cr–S": 2.42, "Cs–S": 3.48}, "neighbours": {"Cs": "6 S (2 at 3.48, 2 at 3.56 and 2 at 3.73 Å) and 4 Se (2 at 3.82 and 2 at 3.93 Å) [4 more S at 4.39 to 4.44 Å]", "Cr": "4 S (2 at 2.42 and 2 at 2.44 Å) and 2 Se at 2.55 Å [CrS₄Se₂ octahedron, angles 84 to 104°]", "P": "3 S (1 at 2.02, 1 at 2.03 and 1 at 2.15 Å) and 1 Se at 2.18 Å", "Se": "1 P at 2.18 Å, 1 Cr at 2.55 Å (P–Se–Cr 83°) and 2 Cs at 3.82 and 3.93 Å", "S1": "2 P at 2.15 Å (107° apart) and 2 Cs at 3.48 Å", "S2 and S3": "1 P at 2.02 to 2.03 Å, 1 Cr at 2.42 to 2.44 Å (P–S–Cr 89 to 114°) and 1 Cs at 3.56 to 3.73 Å"}, "shortest_distances_of_other_pairs_Å": {"Cs–P": 4.14}, "lowest_mixture_of_other_formulas": [{"formula": "CsCrP2S7", "space_group": "C2", "share_of_atoms": 0.714, "formation_energy_eV_per_atom": -0.748, "structure_is_from": "the Materials Project"}, {"formula": "CsCrP2Se7", "space_group": "C2", "share_of_atoms": 0.286, "formation_energy_eV_per_atom": -0.546, "structure_is_from": "OQMD"}], "energy_above_that_mixture_meV_per_atom": 0}, "notes_on_the_results": {"notes": ["Through its 2 Se and 4 S, Cr shares edges with 2 P, and corners with 2 P. Through its 1 Se and 3 S, P shares an edge with 1 Cr, and corners with 1 Cr and 1 P (P–S–P 107°). That count leaves out Cs."], "on_the_method": {"known_error": "On compounds with a large volume per atom in our tests, it missed measured formation enthalpies by 0.06 eV per atom and volumes by 1.7% on average. Its competing phases and elements may have used any of our builds. Put on one zero, their energies agreed within 0.13 meV per atom in nine of ten, but about one magnetic run in fifty ended in another state."}}, "run_times": {"relaxation_and_ground_state": ["The learned potential PET-OMat, first guess at the structure, which DFT may not use (11 atoms): 13 s on 4 vCPUs (AMD EPYC).", "r²SCAN+rVV10 single point, 6 runs (11 atoms): from 8 s (36 k-points, light settings) to 28 s (42 k-points, spin-polarised, light settings) on 4 vCPUs (Intel Xeon), summing to 2.0 min.", "r²SCAN+rVV10 single point, 8 runs (spin-polarised): from 9 s (11 atoms, 144 k-points) to 20 s (11 atoms, 150 k-points) on 16 vCPUs, summing to 1.8 min.", "r²SCAN+rVV10 relaxation, 2 runs (11 atoms, spin-polarised): 10 s (36 k-points, 2 steps) and 21 s (32 k-points, 8 steps) on 16 vCPUs (Intel Xeon).", "r²SCAN+rVV10 single point with band energies, 2 runs (22 atoms, 72 k-points, spin-polarised): 65 s (bands at 30 k-points) and 78 s (bands at 68 k-points) on 16 vCPUs (Intel Xeon).", "Together these used 84 vCPU-minutes."]}}